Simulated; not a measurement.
{"material": "amorphous Ti₀.₇Al₀.₃O₁.₈₅ on Si₃Ge", "family": "amorphous insulators on silicon, germanium and other cubic channels", "design": {"channel": "Si3Ge", "host": "Ti", "guest": "Al", "share": 0.3, "nitrogen": 0}, "what": "one periodic stack of amorphous Ti₀.₇Al₀.₃O₁.₈₅ and Si₃Ge(001), with two interfaces", "formula": "Al12Ti28Ge24O90Si64", "method": "A stack is periodic, with two abrupt interfaces on Si₃Ge(001), and has no native oxide, interlayer, hydrogen or fixed charge. The insulator has just enough extra anions to take the electrons of the faces' cut bonds. The channel is an unstrained, ordered cell of eight atoms, and not a random alloy. The insulator was melted and quenched between the faces by the learned potential PET-MAD, with every mass set to 25 u, under restraints that keep the channel whole, its back bonds free of anions, the anions apart and the film unpolarised. Then r²SCAN relaxed it for up to about eight steps at one k-point, with the channel's inner planes held, and lined up the two sides by the potentials at their atoms. The insulator's edges are medians over 6 cells of the glass alone, which PET-MAD quenched and r²SCAN relaxed. They are from PBE0 with 1/ε∞ of exact exchange, in one snapshot of PET-MAD's zero-point and 300 K vibrations. The channel's edges are HSE06's at r²SCAN's lattice, with the valence edge raised as spin–orbit coupling raises r²SCAN's. The code is our DFT code, but for the channel's lattice and spin–orbit shift and the glass's ε∞, which are VASP's.", "check_against_measurements": {"summary": "This method failed its check, against internal photoemission from one group on 12 channels and photoemission from seven groups on silicon. Between channels, a change in the insulator's conduction edge over the channel's valence edge was 0.68 eV off (root mean square), where 0.5 was allowed and predicting no change gives 0.70. A change of insulator was 0.69 eV off for electrons, against 0.64, and 0.87 for holes, against 0.92. Without silica, both were about twice as far off as predicting no change. Against internal photoemission, the conduction edges of insulators other than silica lay 0.5 eV too low on silicon, on average, and 0.5 eV too high on germanium. Barriers for holes were 0.7 eV too high on average, and Al₂O₃'s and HfO₂'s on silicon 0.9 to 2.3 eV too high. Nine of the alloy channels weren't compared, SiGe among them. The channel's gap, which the barrier for electrons subtracts, is unchecked, as are the density, the permittivity and the bonds.", "properties": {}}, "caveats": ["The potential feels no long-range field, and it sets where the ions near the interface end up, and so the interface's dipole. Melting eight pairs again in r²SCAN moved their mean barriers by up to 0.7 eV, and the standard errors leave that out.", "A stack has a gap if r²SCAN gives it over 0.3 eV at its one k-point. The others are averaged in, and the mean is unsound if they are the majority.", "By our own rule, a cell is partly crystallised if its cations' strongest Bragg peak is over half a perfect crystal's. Glassy ones have 0.15 to 0.4 of it, and some lie between.", "The hybrid's gaps of these glasses can miss those of real films by about 2 eV either way. Silica's is 9.9 eV against a measured 8.9 (Afanas'ev and Stesmans, 2000)."], "against_photoemission": "This very pair wasn't compared. In the check's TiO₂ on Si, the barrier for holes is 1.13 eV above one group's measured value. This design may miss by another amount.", "this_stack": {"electron_barrier_ev": null, "hole_barrier_ev": null, "r2scan_gap_at_one_k_point_ev": 0.125}, "mean_of_all_stacks": {"electron_barrier_ev": null, "hole_barrier_ev": null, "percent_with_a_gap": 20.0}, "partly_crystallised": false, "strongest_bragg_peak_of_the_cations": 0.331, "mean_atom_of_the_channel_faces": {"bonds_to_insulator_anions": 2.0, "bonds_to_insulator_cations": 0.0, "bonds_along_the_face": 0.0, "share_with_under_four_bonds": 0.062}, "largest_force_left_ev_angstrom": 1.079, "quench_ps": 14.4, "structure_from_learned_potential": {"lattice_angstrom": [[10.99, 0.0, 0.0], [0.0, 10.99, 0.0], [0.0, 0.0, 30.002]], "sites_fractional": [["Si", 0.0202, 0.0263, 0.4684], ["Si", 0.2318, 0.2253, 0.4627], ["Si", 0.9891, 0.4826, 0.4575], ["Si", 0.2697, 0.7683, 0.4608], ["Si", 0.4695, 0.979, 0.4606], ["Si", 0.7729, 0.2881, 0.4643], ["Si", 0.522, 0.5427, 0.4548], ["Si", 0.7345, 0.7375, 0.4612], ["Ge", 0.128, 0.3675, 0.4142], ["Si", 0.3722, 0.125, 0.4145], ["Ge", 0.1183, 0.8775, 0.4186], ["Si", 0.377, 0.6386, 0.4102], ["Ge", 0.6253, 0.3809, 0.4152], ["Si", 0.8772, 0.1331, 0.4203], ["Ge", 0.6234, 0.8789, 0.416], ["Si", 0.8784, 0.6299, 0.4149], ["Si", 0.998, 0.2476, 0.3679], ["Ge", 0.2478, 0.999, 0.3677], ["Si", 0.0006, 0.7525, 0.3685], ["Ge", 0.2521, 0.5011, 0.3677], ["Si", 0.4998, 0.2507, 0.369], ["Ge", 0.754, 0.0062, 0.3703], ["Si", 0.5038, 0.7568, 0.3654], ["Ge", 0.7533, 0.5035, 0.3668], ["Si", 0.1236, 0.1264, 0.3205], ["Si", 0.3764, 0.3736, 0.3205], ["Si", 0.1236, 0.6264, 0.3205], ["Si", 0.3764, 0.8736, 0.3205], ["Si", 0.6236, 0.1264, 0.3205], ["Si", 0.8764, 0.3736, 0.3205], ["Si", 0.6236, 0.6264, 0.3205], ["Si", 0.8764, 0.8736, 0.3205], ["Si", 0.9986, 0.0014, 0.2757], ["Si", 0.2514, 0.2486, 0.2757], ["Si", 0.9986, 0.5014, 0.2757], ["Si", 0.2514, 0.7486, 0.2757], ["Si", 0.4986, 0.0014, 0.2757], ["Si", 0.7514, 0.2486, 0.2757], ["Si", 0.4986, 0.5014, 0.2757], ["Si", 0.7514, 0.7486, 0.2757], ["Ge", 0.1236, 0.3736, 0.23], ["Si", 0.3764, 0.1264, 0.23], ["Ge", 0.1236, 0.8736, 0.23], ["Si", 0.3764, 0.6264, 0.23], ["Ge", 0.6236, 0.3736, 0.23], ["Si", 0.8764, 0.1264, 0.23], ["Ge", 0.6236, 0.8736, 0.23], ["Si", 0.8764, 0.6264, 0.23], ["Si", 0.9986, 0.2486, 0.1832], ["Ge", 0.2514, 0.0014, 0.1832], ["Si", 0.9986, 0.7486, 0.1832], ["Ge", 0.2514, 0.5014, 0.1832], ["Si", 0.4986, 0.2486, 0.1832], ["Ge", 0.7514, 0.0014, 0.1832], ["Si", 0.4986, 0.7486, 0.1832], ["Ge", 0.7514, 0.5014, 0.1832], ["Si", 0.1236, 0.1264, 0.1374], ["Si", 0.3764, 0.3736, 0.1374], ["Si", 0.1236, 0.6264, 0.1374], ["Si", 0.3764, 0.8736, 0.1374], ["Si", 0.6236, 0.1264, 0.1374], ["Si", 0.8764, 0.3736, 0.1374], ["Si", 0.6236, 0.6264, 0.1374], ["Si", 0.8764, 0.8736, 0.1374], ["Si", 0.9956, 0.0044, 0.0927], ["Si", 0.2523, 0.2487, 0.0954], ["Si", 0.0008, 0.4992, 0.0933], ["Si", 0.2555, 0.7458, 0.0905], ["Si", 0.5049, 0.9943, 0.0932], ["Si", 0.7533, 0.2457, 0.0929], ["Si", 0.4992, 0.4995, 0.0893], ["Si", 0.7548, 0.7481, 0.0913], ["Ge", 0.1249, 0.369, 0.0498], ["Si", 0.3785, 0.1252, 0.0529], ["Ge", 0.1187, 0.8724, 0.0497], ["Si", 0.3827, 0.6311, 0.0397], ["Ge", 0.6198, 0.3523, 0.0456], ["Si", 0.885, 0.1378, 0.0448], ["Ge", 0.607, 0.8512, 0.0441], ["Si", 0.8925, 0.6282, 0.0462], ["Si", 0.0304, 0.2424, 0.9966], ["Ge", 0.2307, 0.0229, 0.0084], ["Si", 0.0385, 0.7348, 0.9977], ["Ge", 0.2688, 0.468, 0.9998], ["Si", 0.4722, 0.2426, 0.9979], ["Ge", 0.7416, 0.0023, 0.0126], ["Si", 0.5164, 0.6908, 0.9752], ["Ge", 0.7418, 0.5038, 0.008], ["O", 0.8107, 0.8679, 0.7943], ["O", 0.1518, 0.9406, 0.6276], ["O", 0.3827, 0.3822, 0.6374], ["O", 0.5114, 0.1646, 0.8516], ["Al", 0.6688, 0.7209, 0.8889], ["O", 0.6816, 0.3259, 0.6119], ["O", 0.9495, 0.1327, 0.757], ["O", 0.6396, 0.4729, 0.6926], ["O", 0.8208, 0.5341, 0.6335], ["O", 0.9248, 0.4345, 0.8742], ["O", 0.625, 0.5641, 0.9002], ["Ti", 0.0005, 0.5282, 0.6484], ["Ti", 0.1549, 0.6993, 0.7847], ["O", 0.214, 0.6061, 0.739], ["Ti", 0.2711, 0.8316, 0.6245], ["O", 0.894, 0.9439, 0.621], ["Al", 0.7037, 0.8688, 0.7497], ["Ti", 0.8476, 0.6047, 0.5773], ["O", 0.0105, 0.159, 0.6689], ["Al", 0.6309, 0.9354, 0.922], ["O", 0.0373, 0.9394, 0.7093], ["Ti", 0.394, 0.8614, 0.8518], ["O", 0.8863, 0.3556, 0.7931], ["O", 0.002, 0.6836, 0.6655], ["Al", 0.1351, 0.91, 0.854], ["O", 0.2855, 0.2195, 0.9069], ["O", 0.0815, 0.5791, 0.8173], ["O", 0.0605, 0.5315, 0.5017], ["O", 0.0104, 0.526, 0.5884], ["O", 0.7764, 0.2432, 0.7003], ["O", 0.6599, 0.0345, 0.6678], ["O", 0.8185, 0.6534, 0.8872], ["O", 0.1293, 0.125, 0.4799], ["O", 0.3427, 0.7214, 0.8028], ["O", 0.4233, 0.5847, 0.6558], ["O", 0.7947, 0.8375, 0.7022], ["O", 0.9668, 0.9726, 0.5157], ["Ti", 0.2305, 0.6436, 0.9167], ["Ti", 0.4871, 0.6541, 0.7901], ["O", 0.0047, 0.3213, 0.9533], ["O", 0.9292, 0.4069, 0.6861], ["Ti", 0.9557, 0.792, 0.7082], ["O", 0.0283, 0.0262, 0.8294], ["O", 0.9904, 0.7281, 0.5536], ["Al", 0.0556, 0.4318, 0.9148], ["O", 0.6118, 0.5921, 0.9934], ["O", 0.6398, 0.2545, 0.7879], ["O", 0.3078, 0.5462, 0.873], ["O", 0.0024, 0.7212, 0.7572], ["Ti", 0.8597, 0.9448, 0.8422], ["Ti", 0.5324, 0.3314, 0.8401], ["O", 0.2034, 0.1325, 0.7657], ["O", 0.1569, 0.8689, 0.7954], ["O", 0.6608, 0.0254, 0.755], ["O", 0.2277, 0.7799, 0.8814], ["O", 0.7903, 0.7955, 0.507], ["Ti", 0.4984, 0.9936, 0.5685], ["Ti", 0.1962, 0.4536, 0.722], ["Al", 0.6673, 0.3708, 0.5531], ["Ti", 0.7789, 0.2544, 0.8199], ["Al", 0.2944, 0.5266, 0.6224], ["Ti", 0.5448, 0.0844, 0.7984], ["O", 0.169, 0.6864, 0.9782], ["O", 0.6071, 0.7825, 0.9437], ["O", 0.2665, 0.4885, 0.5647], ["Al", 0.371, 0.4037, 0.5311], ["O", 0.649, 0.9489, 0.5862], ["O", 0.1271, 0.3654, 0.8633], ["O", 0.2984, 0.9872, 0.9568], ["Al", 0.3247, 0.2361, 0.7677], ["O", 0.8839, 0.386, 0.4729], ["O", 0.456, 0.1283, 0.6014], ["O", 0.7139, 0.2672, 0.5131], ["O", 0.6289, 0.6363, 0.4724], ["O", 0.5776, 0.7658, 0.751], ["Al", 0.0216, 0.0039, 0.652], ["Ti", 0.6347, 0.143, 0.7074], ["Ti", 0.4838, 0.7216, 0.6909], ["O", 0.4655, 0.3897, 0.8917], ["O", 0.6004, 0.7829, 0.6574], ["Ti", 0.7258, 0.8841, 0.6345], ["O", 0.3859, 0.8834, 0.5848], ["Ti", 0.7733, 0.4812, 0.8976], ["O", 0.2225, 0.6757, 0.6074], ["O", 0.7301, 0.8766, 0.8806], ["O", 0.9457, 0.7783, 0.9595], ["O", 0.5248, 0.7258, 0.8555], ["Ti", 0.2946, 0.3602, 0.8773], ["O", 0.2242, 0.7102, 0.5084], ["O", 0.505, 0.3559, 0.5611], ["O", 0.7913, 0.0992, 0.8413], ["O", 0.4536, 0.1468, 0.7545], ["O", 0.7849, 0.7542, 0.5948], ["O", 0.9898, 0.8458, 0.8722], ["O", 0.4719, 0.9387, 0.8086], ["O", 0.1187, 0.128, 0.988], ["Ti", 0.0251, 0.4259, 0.8186], ["O", 0.4863, 0.9491, 0.8977], ["Ti", 0.4717, 0.4452, 0.6927], ["O", 0.1673, 0.4753, 0.661], ["Ti", 0.14, 0.6121, 0.546], ["O", 0.0619, 0.5998, 0.9082], ["O", 0.5109, 0.0295, 0.5093], ["Ti", 0.0811, 0.0293, 0.7699], ["O", 0.5183, 0.5104, 0.8212], ["O", 0.3511, 0.3148, 0.8195], ["O", 0.7145, 0.0285, 0.9568], ["O", 0.3376, 0.3627, 0.7287], ["O", 0.4169, 0.6439, 0.9368], ["Al", 0.9545, 0.7197, 0.9051], ["Ti", 0.7556, 0.3957, 0.663], ["O", 0.5366, 0.268, 0.6809], ["Ti", 0.9475, 0.2437, 0.7133], ["O", 0.7446, 0.5102, 0.5488], ["Ti", 0.3702, 0.0781, 0.9143], ["O", 0.279, 0.9906, 0.8646], ["O", 0.2958, 0.2858, 0.5053], ["O", 0.4866, 0.1551, 0.9551], ["O", 0.2111, 0.4592, 0.9423], ["O", 0.0932, 0.372, 0.757], ["O", 0.4447, 0.5035, 0.4971], ["O", 0.354, 0.8153, 0.6788], ["O", 0.3854, 0.3579, 0.99], ["O", 0.4609, 0.5743, 0.7353], ["Al", 0.4713, 0.5619, 0.8816], ["O", 0.3697, 0.8731, 0.4734], ["Ti", 0.501, 0.2754, 0.6181], ["Ti", 0.8916, 0.8559, 0.5516], ["O", 0.7992, 0.4567, 0.9549], ["O", 0.6996, 0.3469, 0.8636]]}, "structure_after_r2scan": {"lattice_angstrom": [[10.99, 0.0, 0.0], [0.0, 10.99, 0.0], [0.0, 0.0, 30.002]], "sites_fractional": [["Si", 0.0132, 0.0259, 0.4646], ["Si", 0.2278, 0.2218, 0.4622], ["Si", 0.9893, 0.4806, 0.4543], ["Si", 0.2707, 0.7709, 0.457], ["Si", 0.4747, 0.9747, 0.4583], ["Si", 0.771, 0.29, 0.4614], ["Si", 0.5142, 0.5341, 0.4497], ["Si", 0.7235, 0.7274, 0.4538], ["Ge", 0.1291, 0.365, 0.4129], ["Si", 0.3733, 0.1247, 0.4156], ["Ge", 0.116, 0.8774, 0.4172], ["Si", 0.373, 0.6373, 0.4076], ["Ge", 0.6224, 0.3766, 0.4127], ["Si", 0.873, 0.1339, 0.4186], ["Ge", 0.6205, 0.8764, 0.4118], ["Si", 0.8795, 0.6289, 0.4134], ["Si", 0.9971, 0.2469, 0.3669], ["Ge", 0.249, 0.9997, 0.3676], ["Si", 0.0002, 0.7519, 0.3672], ["Ge", 0.2501, 0.4996, 0.366], ["Si", 0.4975, 0.2473, 0.3677], ["Ge", 0.754, 0.0059, 0.3683], ["Si", 0.5005, 0.7541, 0.3634], ["Ge", 0.7531, 0.5023, 0.366], ["Si", 0.1236, 0.1264, 0.3205], ["Si", 0.3764, 0.3736, 0.3205], ["Si", 0.1236, 0.6264, 0.3205], ["Si", 0.3764, 0.8736, 0.3205], ["Si", 0.6236, 0.1264, 0.3205], ["Si", 0.8764, 0.3736, 0.3205], ["Si", 0.6236, 0.6264, 0.3205], ["Si", 0.8764, 0.8736, 0.3205], ["Si", 0.9986, 0.0014, 0.2757], ["Si", 0.2514, 0.2486, 0.2757], ["Si", 0.9986, 0.5014, 0.2757], ["Si", 0.2514, 0.7486, 0.2757], ["Si", 0.4986, 0.0014, 0.2757], ["Si", 0.7514, 0.2486, 0.2757], ["Si", 0.4986, 0.5014, 0.2757], ["Si", 0.7514, 0.7486, 0.2757], ["Ge", 0.1236, 0.3736, 0.23], ["Si", 0.3764, 0.1264, 0.23], ["Ge", 0.1236, 0.8736, 0.23], ["Si", 0.3764, 0.6264, 0.23], ["Ge", 0.6236, 0.3736, 0.23], ["Si", 0.8764, 0.1264, 0.23], ["Ge", 0.6236, 0.8736, 0.23], ["Si", 0.8764, 0.6264, 0.23], ["Si", 0.9986, 0.2486, 0.1832], ["Ge", 0.2514, 0.0014, 0.1832], ["Si", 0.9986, 0.7486, 0.1832], ["Ge", 0.2514, 0.5014, 0.1832], ["Si", 0.4986, 0.2486, 0.1832], ["Ge", 0.7514, 0.0014, 0.1832], ["Si", 0.4986, 0.7486, 0.1832], ["Ge", 0.7514, 0.5014, 0.1832], ["Si", 0.1236, 0.1264, 0.1374], ["Si", 0.3764, 0.3736, 0.1374], ["Si", 0.1236, 0.6264, 0.1374], ["Si", 0.3764, 0.8736, 0.1374], ["Si", 0.6236, 0.1264, 0.1374], ["Si", 0.8764, 0.3736, 0.1374], ["Si", 0.6236, 0.6264, 0.1374], ["Si", 0.8764, 0.8736, 0.1374], ["Si", 0.994, 0.0049, 0.0932], ["Si", 0.2488, 0.2508, 0.0954], ["Si", 0.9973, 0.4998, 0.0927], ["Si", 0.2525, 0.7471, 0.09], ["Si", 0.5027, 0.9964, 0.0927], ["Si", 0.7492, 0.2484, 0.0916], ["Si", 0.4972, 0.4996, 0.0883], ["Si", 0.7507, 0.7495, 0.0911], ["Ge", 0.116, 0.3647, 0.0489], ["Si", 0.3702, 0.1236, 0.0526], ["Ge", 0.1102, 0.8697, 0.0491], ["Si", 0.3743, 0.6277, 0.0384], ["Ge", 0.6128, 0.3515, 0.0424], ["Si", 0.8791, 0.1334, 0.0446], ["Ge", 0.5993, 0.8478, 0.043], ["Si", 0.8794, 0.6222, 0.0451], ["Si", 0.0194, 0.2364, 0.997], ["Ge", 0.219, 0.0226, 0.0096], ["Si", 0.0194, 0.7317, 0.9991], ["Ge", 0.26, 0.463, 0.0001], ["Si", 0.4587, 0.2403, 0.9973], ["Ge", 0.7317, 0.0002, 0.0127], ["Si", 0.4981, 0.6936, 0.9745], ["Ge", 0.7277, 0.5044, 0.0031], ["O", 0.7874, 0.8921, 0.7935], ["O", 0.1769, 0.9609, 0.6288], ["O", 0.3913, 0.3868, 0.6363], ["O", 0.5276, 0.1881, 0.8373], ["Al", 0.6461, 0.7318, 0.8869], ["O", 0.6827, 0.3378, 0.6078], ["O", 0.9328, 0.1235, 0.7536], ["O", 0.6286, 0.4874, 0.6895], ["O", 0.8365, 0.5235, 0.6339], ["O", 0.9015, 0.4285, 0.8701], ["O", 0.6006, 0.574, 0.894], ["Ti", 0.0126, 0.5385, 0.648], ["Ti", 0.1286, 0.7004, 0.7841], ["O", 0.1906, 0.6059, 0.7382], ["Ti", 0.2898, 0.8461, 0.6204], ["O", 0.922, 0.9368, 0.6427], ["Al", 0.6891, 0.8753, 0.7474], ["Ti", 0.8597, 0.6086, 0.5756], ["O", 0.043, 0.1742, 0.6765], ["Al", 0.6102, 0.9458, 0.922], ["O", 0.0605, 0.942, 0.714], ["Ti", 0.3793, 0.8784, 0.8447], ["O", 0.885, 0.3433, 0.7869], ["O", 0.0079, 0.6936, 0.6633], ["Al", 0.1085, 0.907, 0.8578], ["O", 0.2739, 0.2154, 0.9053], ["O", 0.0541, 0.5748, 0.8142], ["O", 0.0663, 0.5241, 0.4983], ["O", 0.0208, 0.5379, 0.5861], ["O", 0.8059, 0.2722, 0.694], ["O", 0.7073, 0.0541, 0.6595], ["O", 0.7962, 0.6598, 0.8847], ["O", 0.1221, 0.1225, 0.4776], ["O", 0.3209, 0.7344, 0.8001], ["O", 0.4326, 0.5959, 0.6497], ["O", 0.7911, 0.8394, 0.7037], ["O", 0.9507, 0.9692, 0.5104], ["Ti", 0.2042, 0.6431, 0.9185], ["Ti", 0.4631, 0.6646, 0.7859], ["O", 0.9829, 0.317, 0.9543], ["O", 0.9863, 0.4301, 0.6954], ["Ti", 0.9555, 0.8105, 0.7025], ["O", 0.0093, 0.0294, 0.8329], ["O", 0.9697, 0.7213, 0.5407], ["Al", 0.025, 0.4273, 0.915], ["O", 0.6028, 0.5955, 0.986], ["O", 0.661, 0.2261, 0.7662], ["O", 0.2831, 0.554, 0.8723], ["O", 0.9882, 0.7333, 0.7531], ["Ti", 0.8385, 0.9573, 0.8436], ["Ti", 0.4942, 0.3519, 0.8382], ["O", 0.1859, 0.1278, 0.771], ["O", 0.1329, 0.8663, 0.7996], ["O", 0.6201, 0.0195, 0.7391], ["O", 0.1839, 0.7777, 0.8864], ["O", 0.7644, 0.7951, 0.5003], ["Ti", 0.5408, 0.9887, 0.5658], ["Ti", 0.1686, 0.4593, 0.7176], ["Al", 0.6663, 0.3833, 0.549], ["Ti", 0.7579, 0.2582, 0.8135], ["Al", 0.3018, 0.5443, 0.6176], ["Ti", 0.5201, 0.1046, 0.7842], ["O", 0.147, 0.6751, 0.9794], ["O", 0.5798, 0.7913, 0.9407], ["O", 0.2694, 0.4953, 0.5619], ["Al", 0.3674, 0.4011, 0.5292], ["O", 0.703, 0.9506, 0.5788], ["O", 0.1069, 0.3627, 0.8657], ["O", 0.2861, 0.9732, 0.9583], ["Al", 0.2734, 0.2661, 0.7701], ["O", 0.8817, 0.3878, 0.4698], ["O", 0.4986, 0.1282, 0.5961], ["O", 0.7105, 0.2748, 0.5104], ["O", 0.623, 0.625, 0.4673], ["O", 0.5693, 0.7669, 0.7484], ["Al", 0.055, 0.0181, 0.6603], ["Ti", 0.6711, 0.157, 0.7027], ["Ti", 0.4936, 0.7312, 0.6861], ["O", 0.4453, 0.3992, 0.8917], ["O", 0.6083, 0.8071, 0.655], ["Ti", 0.7531, 0.8995, 0.6378], ["O", 0.4188, 0.8914, 0.5843], ["Ti", 0.748, 0.4904, 0.891], ["O", 0.2347, 0.6949, 0.6014], ["O", 0.7082, 0.8865, 0.8799], ["O", 0.9309, 0.7797, 0.9598], ["O", 0.5025, 0.7397, 0.8519], ["Ti", 0.2701, 0.3674, 0.886], ["O", 0.221, 0.7133, 0.5041], ["O", 0.5052, 0.363, 0.5589], ["O", 0.7853, 0.1178, 0.843], ["O", 0.4111, 0.1843, 0.7558], ["O", 0.8061, 0.7569, 0.5961], ["O", 0.9594, 0.8473, 0.8722], ["O", 0.4483, 0.9567, 0.8017], ["O", 0.1146, 0.1288, 0.9841], ["Ti", 0.0101, 0.4187, 0.8192], ["O", 0.4729, 0.9676, 0.892], ["Ti", 0.4588, 0.4567, 0.6904], ["O", 0.1828, 0.4959, 0.6556], ["Ti", 0.1382, 0.6135, 0.5414], ["O", 0.0325, 0.5923, 0.9094], ["O", 0.5318, 0.0164, 0.5065], ["Ti", 0.067, 0.0256, 0.774], ["O", 0.4856, 0.5238, 0.8179], ["O", 0.3238, 0.3313, 0.8224], ["O", 0.6974, 0.0335, 0.9575], ["O", 0.3174, 0.3806, 0.7245], ["O", 0.3965, 0.6494, 0.9352], ["Al", 0.9333, 0.7199, 0.9058], ["Ti", 0.744, 0.4041, 0.6606], ["O", 0.5626, 0.2676, 0.6774], ["Ti", 0.9687, 0.2541, 0.7205], ["O", 0.7497, 0.5197, 0.5472], ["Ti", 0.3507, 0.07, 0.9172], ["O", 0.2572, 0.9844, 0.8657], ["O", 0.2877, 0.2818, 0.5058], ["O", 0.4696, 0.1504, 0.9541], ["O", 0.1936, 0.4523, 0.941], ["O", 0.1122, 0.3475, 0.7632], ["O", 0.4369, 0.4933, 0.4917], ["O", 0.3624, 0.8213, 0.6753], ["O", 0.3766, 0.3568, 0.9845], ["O", 0.4405, 0.5886, 0.7306], ["Al", 0.4438, 0.579, 0.88], ["O", 0.3714, 0.8733, 0.4712], ["Ti", 0.5119, 0.279, 0.6156], ["Ti", 0.8639, 0.8519, 0.5415], ["O", 0.7769, 0.4585, 0.9475], ["O", 0.6747, 0.3755, 0.8471]]}, "definitions": "The barrier for holes is the channel's valence edge less the insulator's, and that for electrons is the insulator's conduction edge less the channel's. By our own rule, the glass's valence edge passes over one filled level for every 20 anions, which in oxides usually puts it 0.2 to 0.7 eV under the highest, and with nitrogen can put it further. Its conduction edge passes over up to as many empty levels that are spread over fewer than ten atoms.", "notes_on_the_results": {"why_null": "Most of this design's stacks have no gap, so charge can cross their interfaces and pin the line-up. The mean barriers are left null, as are those of each stack with no gap."}, "run_times": ["r²SCAN and HSE06 on the channel's crystal in our DFT code (8 atoms): 120 s on 16 vCPUs (Intel Xeon).", "melt, quench and vibrations of the glass with PET-MAD, 6 runs (114 atoms): 1,011 to 3,259 s each on 4 vCPUs (AMD EPYC, Intel Xeon).", "r²SCAN relaxation of the glass in our DFT code, 6 runs (114 atoms): 155 to 1,145 s each on 16 vCPUs (AMD EPYC, Intel Xeon).", "levels of the glass in our DFT code, once with HSE06 and twice with dielectric-dependent PBE0, 6 runs (114 atoms): 428 to 789 s each on 16 vCPUs (AMD EPYC, Intel Xeon).", "melt and quench of the insulator on the channel with PET-MAD, 10 runs (218 atoms): 597 to 5,434 s each on 16 vCPUs (AMD EPYC, Intel Xeon).", "r²SCAN relaxation of the stack in our DFT code, 10 runs (218 atoms): 135 to 480 s each on 16 vCPUs (AMD EPYC, Intel Xeon)."]}